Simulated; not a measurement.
{"formula": "MnFe(PO4)2", "space_group": "P2_1/m", "property": "relaxed structure and formation energy", "method": {"name": "r²SCAN+U (U = 1.7 eV on Mn and 2.5 eV on Fe)", "program": "dft", "known_error": "On oxides and halides with a U in our tests, it missed measured formation enthalpies by 0.03 eV per atom and volumes by 1% on average. Its competing phases and elements may have used any of our builds. Put on one zero, their energies agreed within 0.13 meV per atom in nine of ten, but about one magnetic run in fifty ended in another state."}, "notes": ["A learned potential took the relaxation's first steps, and DFT finished it. No distortion of lower symmetry was looked for, except any that an order of spins or orbitals brings, so the crystal may be unstable against one.", "The hull is built from a list of measured and predicted phases of these elements, in the same method. Most of those were relaxed by a learned potential and then loosely by DFT, which in a few left the potential's cell as it was.", "The energies of the metals with a U, and of O₂, F₂ and Cl₂, each have a shift that is fitted to measured formation enthalpies.", "A label such as P1 counts that element's sites, in the structure's order.", "The formation energy is relative to Mn's fitted energy, Fe's fitted energy, black P (measured enthalpies usually start from red P or else from white P, which lies higher) and O₂'s fitted energy.", "Its gap is called direct or indirect in the zone of the magnetic cell, which is twice as large as the crystal's primitive cell and folds its bands.", "In our tests on oxides, the gap in r²SCAN with a U missed measured ones by 0.5 eV on average, and was about as often too wide as too narrow.", "r²SCAN+U can choose the wrong magnetic order, or give one to a crystal that really has none."], "caution": "Some of these results are doubtful; see the notes after them.", "structure": {"cell": {"a": 4.793, "b": 5.856, "c": 9.741, "beta": 90.95}, "sites": [["Mn", "2e", 0.0749, 0.25, 0.2184], ["Fe", "2e", 0.4409, 0.25, 0.7227], ["P", "2e", 0.6085, 0.25, 0.4033], ["P", "2e", 0.8984, 0.25, 0.9079], ["O", "2e", 0.2081, 0.25, 0.8836], ["O", "2e", 0.2912, 0.25, 0.3777], ["O", "2e", 0.6593, 0.25, 0.5573], ["O", "2e", 0.8406, 0.25, 0.0616], ["O", "4f", 0.2552, 0.5473, 0.1651], ["O", "4f", 0.25, 0.5437, 0.6681]], "relaxed_in": "r²SCAN+U (U = 1.7 eV on Mn and 2.5 eV on Fe)", "before_relaxation": {"source": "a calculated one from the Alexandria database", "space_group": "P2_1/m", "cell": {"a": 4.886, "b": 5.962, "c": 9.898, "beta": 90.82}, "sites": [["Mn", "2e", 0.0724, 0.25, 0.2168], ["Fe", "2e", 0.4476, 0.25, 0.7214], ["P", "2e", 0.5991, 0.25, 0.4009], ["P", "2e", 0.9054, 0.25, 0.9044], ["O", "2e", 0.2116, 0.25, 0.8794], ["O", "2e", 0.2843, 0.25, 0.3778], ["O", "2e", 0.6506, 0.25, 0.5537], ["O", "2e", 0.847, 0.25, 0.0567], ["O", "4f", 0.2491, 0.5503, 0.1681], ["O", "4f", 0.2614, 0.5455, 0.67]]}}, "values": {"formation_energy_eV_per_atom": -2.259, "energy_above_hull_meV_per_atom": 10, "band_gap_eV": 1.32, "gap_is_direct": true, "least_direct_gap_eV": 1.32, "density_g_per_cm3": 3.65, "volume_Å3_per_atom": 11.39, "magnetic_order": "antiferromagnetic", "kind_of_order_is_decided_in_this_method": true, "net_moment_μB_per_formula_unit": 0.0, "dimensions_of_bonding": 3, "is_polar": false, "nearest_neighbours_Å": {"P–O": 1.51, "Mn–O": 1.85, "Fe–O": 1.94}, "neighbours": {"Mn": "6 O (4 at 1.85 to 2.02 and 2 at 2.27 Å) [MnO₆ octahedron, uneven bonds, angles 64 to 120°]", "Fe": "6 O (2 at 1.94, 2 at 2.02 and 2 at 2.16 Å) [FeO₆ octahedron, uneven bonds, angles 67 to 117°]", "P1 and P2": "4 O at 1.51 to 1.56 Å", "O1 and O3": "1 P at 1.51 to 1.52 Å and 1 Fe at 1.94 Å (P–O–Fe 135 to 138°)", "O2 and O4": "1 P at 1.53 to 1.54 Å and 1 Mn at 1.85 to 1.88 Å (P–O–Mn 132 to 133°)", "O5": "1 P at 1.56 Å, 1 Mn at 2.02 Å and 1 Fe at 2.16 Å", "O6": "1 P at 1.56 Å, 1 Fe at 2.02 Å (P–O–Fe 126°) and 1 Mn at 2.27 Å"}, "shortest_distances_of_other_pairs_Å": {"Mn–Fe": 3.77}, "lowest_mixture_of_other_formulas": [{"formula": "MnPO4", "space_group": "P2_1/c", "share_of_atoms": 0.5, "formation_energy_eV_per_atom": -2.34, "structure_is_by_analogy": true}, {"formula": "FePO4", "space_group": "P-1", "share_of_atoms": 0.5, "formation_energy_eV_per_atom": -2.197, "structure_is_from": "the Materials Project"}], "energy_above_that_mixture_meV_per_atom": 10}, "notes_on_the_results": {"notes": ["Through its 6 O, Mn shares an edge with 1 P, and corners with 4 Fe and 4 P. Through its 6 O, Fe shares an edge with 1 P, and corners with 4 Mn and 4 P. Through its 4 O, P1 shares an edge with 1 Mn, and corners with 1 Mn and 3 Fe. Through its 4 O, P2 shares an edge with 1 Fe, and corners with 3 Mn and 1 Fe.", "The FePO₄ in the mixture lies 17 meV per atom below a measured form, which is in space group P3_121 (COD 1518115).", "Another structure of this formula, one from the Materials Project in space group Pmn2_1, lies 1 meV per atom above the crystal, which counts as a tie, and its volume is about 2% larger.", "Occupations of the d shells' natural orbitals, out of 1 for each spin, with U = 2.5 eV on Fe and 1.7 eV on Mn: Mn, majority 0.99 × 4, 0.42 and minority 0.23, 0.12, 0.09, 0.07, 0.06; Fe, majority 1.00 × 2, 0.99 × 3 and minority 0.24, 0.20, 0.10 × 2, 0.09.", "The electrons with a U may settle in several states, and this is the lowest that a search found in this cell."]}, "run_times": {"relaxation_and_ground_state": ["The learned potential PET-OMat, first guess at the structure, which DFT may not use (24 atoms): 11 s on 4 vCPUs (AMD EPYC).", "r²SCAN+U single point, 10 runs (24 atoms, spin-polarised): from 18 s (36 k-points, light settings) to 33 s (36 k-points) on 4 vCPUs (AMD EPYC), summing to 4.1 min.", "r²SCAN+U single point, 24 runs (spin-polarised): from 9 s (48 atoms, 12 k-points, light settings) to 29 s (48 atoms, 84 k-points) on 16 vCPUs, summing to 5.5 min.", "r²SCAN+U search for the lowest filling of the orbitals, 2 runs (24 atoms, 12 k-points, spin-polarised, light settings): 53 to 62 s each on 4 vCPUs (AMD EPYC).", "r²SCAN+U search for the lowest filling of the orbitals (48 atoms, 9 k-points, spin-polarised, light settings): 17 s on 16 vCPUs (AMD EPYC).", "r²SCAN+U relaxation, 4 runs (spin-polarised): from 17 s (24 atoms, 36 k-points, 6 steps) to 52 s (24 atoms, 144 k-points, 8 steps) on 16 vCPUs (AMD EPYC), summing to 1.9 min.", "r²SCAN+U single point with band energies, 3 runs (48 atoms, 84 k-points, spin-polarised): from 40 s (bands at 10 k-points) to 73 s (bands at 72 k-points) on 16 vCPUs (AMD EPYC), summing to 2.9 min.", "Together these used 3.2 vCPU-hours."]}}